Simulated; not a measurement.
{"formula": "MgTaCo2", "space_group": "P4/mmm", "property": "plasma frequency and Fermi velocity", "method": {"name": "r²SCAN", "program": "The DFT code and BoltzTraP2 26.3.1", "known_error": "In our tests on 28 metals, its plasma frequencies missed the measured ones by 13% in the median and were mostly too high, most of all in the magnets Fe and FeSn, at 1.7 and 2.6 times the measured."}, "notes": ["BoltzTraP2 interpolated the bands from 408 irreducible k-points. The sums over the Fermi surface are at 300 K, without spin–orbit coupling. The plasma frequency is Drude's, unscreened. All electrons are taken to have one mean free path λ, which isn't calculated. Correlations that make electrons heavier are left out.", "These are the figures of the magnetic order that is given, and can change much with that order.", "The remaining notes are on the crystal's structure and ground state.", "r²SCAN puts the magnetic metals Cr, Fe and Co too low in energy beside many of their compounds, so one that has been made can seem unstable, most of all where that element is among its competing phases.", "r²SCAN can give a metal moments that are too large, or that the real one lacks, and can choose the wrong order."], "structure": {"cell": {"a": 3.046, "c": 6.278}, "sites": [["Mg", "1a", 0, 0, 0], ["Ta", "1b", 0, 0, 0.5], ["Co", "2h", 0.5, 0.5, 0.2788]], "relaxed_in": "r²SCAN", "starting_structure": "a calculated one from the Alexandria database"}, "values": {"plasma_frequency_eV": 3.41, "rms_fermi_velocity_1e5_m_per_s": 3.95, "resistivity_times_mean_free_path_1e-16_ohm_m2": 17.8, "lowest_plasma_frequency_eV": 1.91, "highest_plasma_frequency_eV": 3.95, "resistivity_times_mean_free_path_along_best_axis_1e-16_ohm_m2": 13.4, "resistivity_times_mean_free_path_along_worst_axis_1e-16_ohm_m2": 52.0}, "ground_state": {"method": "r²SCAN", "program": "dft", "energy_above_hull_meV_per_atom": 7, "magnetic_order": "antiferromagnetic"}, "notes_on_the_results": {"notes": ["The plasma frequency is 3.95 eV in the ab plane and 1.91 along c, with a root mean square of 3.41. On their own k-mesh, these sums have 0.41 states per eV and atom at the Fermi level.", "The resistivity times λ is 13.4 × 10⁻¹⁶ Ω m² in the ab plane and 52.0 along c, with a harmonic mean of 17.8."]}, "run_times": {"this_property": ["r²SCAN single point with band energies, 5 runs (8 atoms, 768 k-points, spin-polarised): from 13 s (bands at 84 k-points) to 24 s (bands at 320 k-points) on 16 vCPUs, summing to 90 s.", "BoltzTraP2, band interpolation and Boltzmann transport, 3 runs (8 atoms, 8 bands): from 6 s (84 irreducible k-points) to 6 s (408 irreducible k-points) on 4 vCPUs (AMD EPYC), summing to 18 s.", "Together these used 25 vCPU-minutes."]}}